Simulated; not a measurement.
{"formula": "TbTaO4", "space_group": "C2/c", "property": "Bader charges", "method": {"name": "r²SCAN, with Bader's analysis of the density", "program": "our DFT code", "known_error": "In our tests on ten compounds of lanthanides with 4f in the core, our DFT code's charge on the lanthanide was 0.03 to 0.08 e higher than VASP's, and no other element's differed by more."}, "notes": ["Sites are numbered by element in the order of the structure's list, and are given only where an element's atoms differ by 0.05 e or more.", "A Bader charge is not an oxidation state: in a salt it's usually smaller, and in an alloy it also counts how the atoms share the space.", "Our own script averages the atoms' charges, and gives any maximum of the density on a bond between two like atoms of a non-metal or metalloid to those atoms.", "The values leave out spin–orbit coupling.", "The remaining notes are on the crystal's structure and ground state.", "Tb is calculated as trivalent, with its 4f electrons held in the core, so their moment and levels are left out. Its PAW file is pslibrary's, regenerated with an added f projector that was set by agreement with VASP.", "Tb's filled 4f level can really lie above the anions' bands, and narrow the gap greatly.", "The gap in r²SCAN is usually too narrow, unless a real 4f level lies inside it.", "The ground state's values with spin–orbit coupling are our DFT code's without it, plus the changes that VASP finds in r²SCAN, since our DFT code can't add it with our PAW files that hold 4f electrons in the core."], "structure": {"cell": {"a": 7.01, "b": 10.995, "c": 5.07, "beta": 130.61}, "sites": [["Tb", "4e", 0, 0.1313, 0.25], ["Ta", "4e", 0, 0.6017, 0.25], ["O", "8f", 0.1564, 0.2905, 0.6602], ["O", "8f", 0.2421, 0.4686, 0.21]], "relaxed_in": "r²SCAN", "starting_structure": "a calculated one from the Materials Project"}, "values": {"mean_charges_e": {"Tb": 2.27, "Ta": 2.95, "O": -1.31}, "charges_of_unlike_sites_e": {"O1": -1.27, "O2": -1.34}, "mean_basin_volumes_Å3": {"Tb": 13.1, "Ta": 9.6, "O": 12.9}}, "ground_state": {"method": "r²SCAN", "program": "our DFT code", "energy_above_hull_meV_per_atom": 0, "magnetic_order_without_4f_moments": "none"}, "run_times": {"this_property": ["Our DFT code, r²SCAN single point with Bader charges (12 atoms, 288 k-points): 25 s on 4 vCPUs (AMD EPYC)."]}}